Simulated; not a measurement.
{"step": "C• + NH₃ → C–NH₂ + H", "site": "a dangling bond on C, backed by three Si", "place": "0.8 Å into the 4H-SiC from interface 2, the C face, (000-1), of 4H-SiC under SiO₂", "stack": "SiO₂ on the polar faces of 4H-SiC", "series": ["a molecule that passivates one dangling bond and frees an H atom (at H184, a dangling bond on C, backed by three Si) in a stack of SiO₂ on the polar faces of 4H-SiC, by the molecule", "the step X• + NH₃ → X–NH₂ + H (X is the site's own atom), at the dangling bonds in a stack of SiO₂ on the polar faces of 4H-SiC"], "model": "The clean cell has 282 atoms and is 11.1 × 11.1 Å in the plane. It repeats 15 Å of 4H-SiC and 11 Å of amorphous SiO₂, with no vacuum. In the plane the 4H-SiC has r²SCAN's lattice constant (a = 3.078 Å). The film is one small, fully bonded network of about 2.2 g/cm³, which stands in for the glass. Interface 1 has 11 Si–O bonds to the film, with one C adatom on three Si. Interface 2 has eight C–Si and three C–O bonds to the film. The cell is one of 48 networks that were annealed by switching bonds under a model of springs, with eight H atoms on chosen sorts of site. The learned potential PET-MAD relaxed the lowest, and r²SCAN chose among eight for a low energy, a clean gap, a small field in the channel and a usual density. The cell was aged until 47 anneals and pushes with PET-MAD proposed nothing that r²SCAN put 0.01 eV lower. r²SCAN then relaxed its atoms and its period. A real interface has many local structures, and this is only one.", "method": "Plane-wave PAW DFT in our DFT code, with waves that fade out about a cutoff of 510 eV and end at 561, the one k-point (¼, ¼, ¼) and 0.01 eV of Gaussian smearing. A model of springs sketched routes for this step, with its possible partners and the sides from which they meet. PET-MAD and another learned potential followed those, and proposed 3 routes. The meta-GGA r²SCAN took a single point at each one's top, and relaxed the ends of each, with all atoms free in a fixed lattice. It ran a climbing-image nudged elastic band of five inner images on 2 of them, and the one with about the lowest top is given, with a preference for the named bonds and for low ends. The screened hybrid HSE06 then relaxed that route's ends and band again. The values in the double range-separated hybrid HISS and the long-range corrected hybrid LC-ωPBE are single points on HSE06's structures. The values in r²SCAN+rVV10 and the GGA RPBE are single points on r²SCAN's structures. The periodic images of each stage's fitted dipole are removed by this study's own model of layered dielectrics. Every functional's start, top and end were solved with a search for lower electronic states. This is one step at one site of one model, and another mechanism can be lower. The energies have no vibrations, tunnelling or temperature.", "known_errors": "Against 10 measured activation energies of H₂'s reaction with dangling bonds and of the H's loss, with zero-point terms, HSE06 was 0.35 eV off on average (16% of their size). That missed our marks, but beat predicting no change between like cases. The others' mean misses were: HISS 0.36 eV (17%), r²SCAN 0.39 eV (18%). At the Si and Ge of a channel, its barriers counted from H₂ in the gas were on average 0.33 eV too low (21%), and its energies to free an H atom 0.48 eV too high (18%). Some of the measured barriers count from H₂ dissolved in the oxide, which could move that first error by 0.1 eV (6%) either way. Those are all in Si, SiGe, SiC or SiO₂, and no other material's, passivant's or step's energy was checked. In 162 cases drawn at random, a wider search from another seed found a top over 0.1 eV lower in r²SCAN for 11, by up to 1.05 eV (65% of its barrier). In 124 cases, VASP's r²SCAN barrier on the same structures differed by 0.01 eV on average (0.9%). A site alone was relaxed once from the clean stack's structure, with no search for lower forms. ", "conventions": "The reaction energy is the end's less the start's. Each is this route's own local minimum, with the reactants or the products side by side, and their lowest form can lie well under it. Atoms keep their numbers in the clean stack, but for added ones and the site's own H, which follow those, and z runs across the layers. Each near atom is given in one periodic image, so a bond may cross the cell's edge. An IAO charge is an atom's charge in our DFT code's intrinsic atomic orbitals.", "bonds_in_HSE06": {"broken": ["N283–H286"], "formed": ["C9–N283"]}, "barrier_eV": {"HSE06": 3.43, "HISS": 3.69, "LC-ωPBE": 3.62, "r²SCAN": 3.34, "r²SCAN+rVV10": 3.29, "RPBE": 3.3}, "reverse_barrier_eV": {"HSE06": 1.09, "HISS": 1.28, "LC-ωPBE": 1.39, "r²SCAN": 0.88, "r²SCAN+rVV10": 0.89, "RPBE": 0.9}, "reaction_energy_eV": {"HSE06": 2.33, "HISS": 2.41, "LC-ωPBE": 2.23, "r²SCAN": 2.46, "r²SCAN+rVV10": 2.4, "RPBE": 2.4}, "eV over the neutral dangling bond alone and NH₃ in the gas": {"start": {"HSE06": -0.53, "HISS": -0.61, "LC-ωPBE": -0.54, "r²SCAN": -0.73, "r²SCAN+rVV10": -1.01, "RPBE": 0.06}, "top": {"HSE06": 2.9, "HISS": 3.08, "LC-ωPBE": 3.08, "r²SCAN": 2.6, "r²SCAN+rVV10": 2.28, "RPBE": 3.36}, "end": {"HSE06": 1.8, "HISS": 1.8, "LC-ωPBE": 1.7, "r²SCAN": 1.72, "r²SCAN+rVV10": 1.39, "RPBE": 2.46}}, "agreement_of_the_functionals": {"spread_of_the_barrier": "0.40 eV, or 12% of HSE06's barrier", "all_give_the_reaction_energy_one_sign": true}, "paths": {"HSE06": {"distance_along_it_angstrom": [0.0, 1.09, 2.18, 3.05, 3.75, 4.36, 5.23], "uncorrected_energy_eV": [0.0, 0.14, 0.5, 3.42, 2.47, 2.38, 2.33], "lengths_angstrom": {"C9–N283": [3.54, 3.17, 2.75, 1.86, 1.51, 1.52, 1.52], "N283–H286": [1.02, 1.02, 1.01, 1.5, 2.34, 2.71, 3.0]}}, "r²SCAN": {"distance_along_it_angstrom": [0.0, 0.82, 1.65, 2.44, 3.09, 3.98, 4.96], "uncorrected_energy_eV": [0.0, 0.08, 0.26, 0.68, 3.33, 2.5, 2.45], "lengths_angstrom": {"C9–N283": [3.56, 3.28, 3.0, 2.64, 1.9, 1.53, 1.53], "N283–H286": [1.02, 1.02, 1.02, 1.01, 1.57, 2.59, 2.97]}}}, "hydrogen's_vibrations_in_r²SCAN": {"moving_atoms_with_all_others_held": ["H286"], "harmonic_modes_per_cm": {"start": [1053, 1199, 3390], "top": ["655i", 470, 763], "end": [153, 227, 300]}, "zero_point_energy_to_add_eV": {"barrier": {"H": -0.273, "D": -0.193}, "reverse_barrier": {"H": 0.034, "D": 0.024}, "reaction_energy": {"H": -0.308, "D": -0.218}}}, "rates": {"about": "Estimates as (kT/h) exp(−barrier/kT), with any zero-point term above, and with no entropy or tunnelling. They are for atoms that already lie as at that end, so the supply of a reactant isn't in them. A barrier under 0.15 eV has none, nor has a path with no top between its ends, or an end that is held or that lies over a dip. The isotope ratio is from the harmonic partition functions of the modes above. An error of 0.1 eV is a factor of 18 at 125 °C, and of 6 at 400 °C.", "forward at 125 °C": {"log10_per_second": {"HSE06": -27.0, "HISS": -30.3, "LC-ωPBE": -29.4, "r²SCAN": -25.9, "r²SCAN+rVV10": -25.3, "RPBE": -25.4}, "spread_in_decades": 5.0, "rate_over_that_with_D_for_every_moving_H": 8.8}, "forward at 400 °C": {"log10_per_second": {"HSE06": -10.5, "HISS": -12.4, "LC-ωPBE": -11.9, "r²SCAN": -9.8, "r²SCAN+rVV10": -9.4, "RPBE": -9.5}, "spread_in_decades": 3.0, "rate_over_that_with_D_for_every_moving_H": 3.4}, "reverse at 125 °C": {"log10_per_second": {"HSE06": -1.3, "HISS": -3.7, "LC-ωPBE": -5.1, "r²SCAN": 1.3, "r²SCAN+rVV10": 1.2, "RPBE": 1.1}, "spread_in_decades": 6.4, "rate_over_that_with_D_for_every_moving_H": 1.2}, "reverse at 400 °C": {"log10_per_second": {"HSE06": 4.7, "HISS": 3.3, "LC-ωPBE": 2.5, "r²SCAN": 6.3, "r²SCAN+rVV10": 6.2, "RPBE": 6.2}, "spread_in_decades": 3.8, "rate_over_that_with_D_for_every_moving_H": 1.3}}, "electrons_in_HSE06": {"gap of 4H-SiC, eV": 3.13, "start": {"iao_charges": {"N283": -0.71, "H284": 0.33, "H285": 0.34, "H286": 0.34, "C9": -0.84}, "hirshfeld_spins": {"C9": 0.6}, "localised orbitals over the valence edge of 4H-SiC": [{"eV": 2.29, "spin": "down", "filling": 0.0, "largest_shares": {"C9": 0.55}}]}, "top": {"iao_charges": {"N283": -0.57, "H284": 0.33, "H285": 0.34, "H286": 0.1, "C9": -0.75}, "hirshfeld_spins": {"H286": 0.38, "C9": 0.25, "Si201": 0.07}, "localised orbitals over the valence edge of 4H-SiC": [{"eV": 0.05, "spin": "up", "filling": 1.0, "largest_shares": {"H286": 0.29, "C9": 0.2, "N283": 0.08}}, {"eV": 2.69, "spin": "down", "filling": 0.0, "largest_shares": {"H286": 0.31, "C9": 0.28, "N283": 0.07}}]}, "end": {"iao_charges": {"N283": -0.52, "H284": 0.31, "H285": 0.32, "H286": 0.01, "C9": -0.68}, "hirshfeld_spins": {"H286": 0.83}}}, "ends_in_HSE06": {"start": [{"atom": "N283", "bonds_angstrom": {"H286": 1.015, "H284": 1.017, "H285": 1.021, "Si201": 1.934}, "bond_angles_degrees": [106.0, 106.0, 109.3, 110.1, 110.3, 114.9]}, {"atom": "H284", "bonds_angstrom": {"N283": 1.017}}, {"atom": "H285", "bonds_angstrom": {"N283": 1.021}}, {"atom": "H286", "bonds_angstrom": {"N283": 1.015}}, {"atom": "C9", "bonds_angstrom": {"Si23": 1.836, "Si25": 1.843, "Si22": 1.844}, "bond_angles_degrees": [112.5, 115.7, 117.0]}], "end": [{"atom": "N283", "bonds_angstrom": {"H285": 1.014, "H284": 1.018, "C9": 1.517, "Si201": 2.07}, "bond_angles_degrees": [103.8, 106.4, 109.0, 109.5, 111.6, 115.7]}, {"atom": "H284", "bonds_angstrom": {"N283": 1.018}}, {"atom": "H285", "bonds_angstrom": {"N283": 1.014}}, {"atom": "H286", "bonds_angstrom": {}}, {"atom": "C9", "bonds_angstrom": {"N283": 1.517, "Si25": 1.884, "Si22": 1.893, "Si23": 1.935}, "bond_angles_degrees": [97.0, 107.8, 108.1, 109.3, 109.6, 124.1]}]}, "near_atoms_in_HSE06_angstrom": {"start": {"H286": [0.37, 0.24, -0.93], "N283": [-0.03, 0.03, -0.02], "H284": [-0.78, -0.66, -0.1], "H285": [-0.49, 0.9, 0.28], "Si201": [1.38, -0.44, 1.21], "O242": [2.12, 0.88, 0.43], "O258": [0.13, -1.57, 1.78], "O263": [-2.01, -2.07, 0.13], "O246": [2.34, -1.64, 0.6], "O240": [0.12, -2.69, -1.47], "O255": [-3.02, 0.08, 0.61], "O223": [2.31, -1.13, -1.96], "O249": [-2.1, 2.37, 0.69], "C9": [-1.01, 0.89, 3.28], "Si210": [-1.17, -3.23, -0.62], "Si214": [2.57, 2.35, 0.84], "Si213": [-3.13, -1.43, 1.11], "C13": [1.93, 0.07, 3.04], "C6": [-0.09, -1.99, 3.14], "O271": [1.39, 3.09, 1.7], "O276": [0.0, 1.59, -3.51], "Si195": [-3.51, 1.55, 0.97], "Si22": [-1.44, -0.85, 3.72], "Si25": [0.72, 1.33, 3.71], "Si196": [-1.87, 3.9, 1.2], "C14": [1.18, 3.07, 3.13], "Si23": [-2.3, 2.14, 3.64], "C37": [-1.44, -0.84, 5.6], "C40": [0.71, 1.37, 5.6], "C38": [-2.3, 2.13, 5.55]}, "top, those over 0.1 Å from the start": {"H286": [0.0, 0.0, 0.0], "N283": [-0.37, 0.53, 1.35], "H284": [-1.25, 0.12, 1.05], "H285": [-0.35, 1.48, 0.98], "Si201": [1.42, -0.42, 1.35], "O242": [1.95, 0.87, 0.38], "O258": [0.39, -1.82, 1.76], "O263": [-1.97, -2.02, 0.22], "O246": [2.46, -1.52, 0.64], "O249": [-2.19, 2.43, 0.64], "C9": [-0.93, 0.85, 3.09]}, "end, those over 0.1 Å from the start": {"H286": [-0.73, 0.25, -1.34], "N283": [-0.39, 0.67, 1.62], "H284": [-1.1, 0.24, 1.02], "H285": [-0.24, 1.58, 1.2], "Si201": [1.38, -0.38, 1.41], "O242": [1.81, 0.87, 0.37], "O258": [0.35, -1.78, 1.76], "O263": [-1.96, -2.01, 0.21], "O246": [2.43, -1.48, 0.68], "O249": [-2.2, 2.45, 0.64], "C9": [-0.89, 0.84, 3.04], "Si214": [2.46, 2.28, 0.81], "C13": [1.97, 0.07, 3.14], "Si23": [-2.25, 2.11, 3.56]}}, "other_routes_in_r²SCAN": ["Its top lies 0.57 eV over the given one's, and in it Si201–N283 also forms."], "run_times": ["r²SCAN relaxation in our DFT code (282 atoms): 48 s on 16 vCPUs (AMD EPYC).", "r²SCAN single point with a search for lower states in our DFT code, 5 runs (281 to 285 atoms): 100 to 286 s each on 16 vCPUs (AMD EPYC, Intel Xeon).", "sketches of the reaction's routes from a model of springs: 4 s on 2 vCPUs (AMD EPYC).", "searches for saddles and their ends with a learned potential, and not DFT (285 atoms): 85 s on one shared H100.", "r²SCAN single point in our DFT code, 3 runs (285 atoms): 95 to 152 s each on 16 vCPUs (Intel Xeon, Intel Xeon Platinum 8375C).", "r²SCAN relaxation of a reaction's end in our DFT code, 7 runs (281 to 285 atoms): 94 to 711 s each on 16 vCPUs (AMD EPYC, Intel Xeon, Intel Xeon 6975P-C).", "search of the reaction's routes with the learned potential PET-MAD (285 atoms): 1,353 s on 16 vCPUs (AMD EPYC).", "r²SCAN elastic band in our DFT code, 2 runs (285 atoms): 2,496 to 7,229 s each on 16 vCPUs (AMD EPYC, Intel Xeon).", "HSE06 relaxation in our DFT code (282 atoms): 221 s on 16 vCPUs (AMD EPYC).", "HSE06 single point with a search for lower states in our DFT code, 2 runs (281 to 282 atoms): 29 s each on one H200.", "HSE06 relaxation of a reaction's end in our DFT code (285 atoms): 535 s on 16 vCPUs (AMD EPYC).", "HSE06 relaxation of a reaction's end in our DFT code (285 atoms): 25 s on one H100.", "HSE06 elastic band in our DFT code (285 atoms): 192 s on one H100.", "HSE06 single point with a search for lower states in our DFT code, 3 runs (285 atoms): 34 to 35 s each on one H100.", "HSE06 relaxation of a reaction's end in our DFT code (281 atoms): 26 s on one H200.", "HISS single point with a search for lower states in our DFT code, 3 runs (285 atoms): 45 to 47 s each on one H100.", "HISS single point with a search for lower states in our DFT code, 2 runs (281 to 282 atoms): 53 to 66 s each on one H200.", "RPBE single point with a search for lower states in our DFT code, 5 runs (281 to 285 atoms): 92 to 269 s each on 16 vCPUs (AMD EPYC, AMD EPYC 9755, Intel Xeon).", "r²SCAN+rVV10 single point with a search for lower states in our DFT code, 5 runs (281 to 285 atoms): 80 to 298 s each on 16 vCPUs (AMD EPYC, Intel Xeon).", "LC-ωPBE single point with a search for lower states in our DFT code, 3 runs (285 atoms): 65 to 74 s each on one H100.", "LC-ωPBE single point with a search for lower states in our DFT code, 2 runs (281 to 282 atoms): 68 to 69 s each on one H200.", "r²SCAN displacements of hydrogen in our DFT code, 3 runs (285 atoms): 420 to 875 s each on 16 vCPUs (Intel Xeon)."]}